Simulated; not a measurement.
{"formula": "SrCaHf2O6", "space_group": "Pmc2_1", "property": "elastic stiffness", "method": {"name": "r²SCAN, from the stresses under strains of about 1% with the atoms relaxed, at 0 K", "program": "dft", "known_error": "In our tests of r²SCAN on semiconductors and insulators without moments, the bulk modulus was typically 6% from the measured one (167 crystals), and the shear modulus 4%, mostly too high (57)."}, "notes": ["The constants are the independent ones, in Voigt's notation, with x along a and y in the plane of a and b.", "The first three moduli are a polycrystal's, as Hill's means of Reuss's and Voigt's bounds, and they give the sound speeds and the Debye temperature. The hydrostatic bulk modulus is a single crystal's, in the limit of zero pressure. The minimum conductivity is Cahill's estimate of what vibrations alone would carry in the same solid fully disordered, at high temperature, and isn't the crystal's.", "An elastically stable crystal can still have unstable vibrations.", "The values leave out spin–orbit coupling.", "The remaining notes are on the crystal's structure and ground state.", "The gap in r²SCAN is typically 20 to 30% too narrow, by our tests."], "values": {"bulk_modulus_GPa": 167, "shear_modulus_GPa": 97.9, "young_modulus_GPa": 246, "poisson_ratio": 0.25, "elastically_stable": true, "elastic_constants_GPa": {"C11": 309, "C12": 94.7, "C13": 93.1, "C22": 281, "C23": 120, "C33": 298, "C44": 106, "C55": 101, "C66": 91.6}, "density_g_per_cm3": 7.31, "hydrostatic_bulk_modulus_GPa": 167, "bulk_modulus_bounds_GPa": [167, 167], "shear_modulus_bounds_GPa": [97.5, 98.4], "universal_anisotropy_index": 0.05, "bulk_over_shear_modulus": 1.71, "young_moduli_along_x_y_z_GPa": [266, 221, 237], "linear_compressibilities_along_x_y_z_per_TPa": [2.03, 2.07, 1.89], "longitudinal_sound_speed_km_per_s": 6.38, "transverse_sound_speed_km_per_s": 3.66, "mean_sound_speed_km_per_s": 4.07, "debye_temperature_K": 512, "minimum_lattice_thermal_conductivity_W_per_m_K": 1.4}, "structure": {"cell": {"a": 8.074, "b": 5.661, "c": 5.77}, "sites": [["Sr", "2a", 0, 0.2396, 0], ["Ca", "2b", 0.5, 0.2573, 0.0815], ["Hf", "4c", 0.2549, 0.2489, 0.5367], ["O", "2a", 0, 0.3242, 0.5529], ["O", "2b", 0.5, 0.1512, 0.4994], ["O", "4c", 0.2118, 0.0429, 0.244], ["O", "4c", 0.3031, 0.4548, 0.8301]], "relaxed_in": "r²SCAN", "starting_structure": "a calculated one from the Alexandria database"}, "ground_state": {"method": "r²SCAN", "program": "dft", "energy_above_hull_meV_per_atom": 10, "magnetic_order": "none"}, "run_times": {"this_property": ["r²SCAN relaxation in a fixed cell for the elastic constants, 7 runs (20 atoms, 72 k-points): from 17 s (4 steps) to 1.7 min (5 steps) on 16 vCPUs, summing to 5.4 min."]}}